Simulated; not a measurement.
{"material": "amorphous Zr₀.₆Ga₀.₄O₁.₁N₀.₄₇ on 4H-SiC", "family": "amorphous insulators on GaN and silicon carbide", "design": {"channel": "4H-SiC", "host": "Zr", "guest": "Ga", "share": 0.4, "nitrogen": 0.3}, "what": "one periodic stack of amorphous Zr₀.₆Ga₀.₄O₁.₁N₀.₄₇ and 4H-SiC(0001), with two interfaces", "formula": "Ga16Zr24C120H24N22O51Si120", "method": "Quenched from the melt with the learned potential PET-MAD, and partly relaxed in r²SCAN with the channel's inner planes held. The barriers use this stack's line-up, HSE06 edges for the channel, and dielectric-dependent PBE0 edges for the vibrating glass. The channel is two mirrored halves, whose backs are capped with hydrogen and face each other across a gap.", "check_against_measurements": {"summary": "Barriers for holes were compared with 18 photoemission values from three groups, mostly of simple oxides on GaN. A change of insulator within one group's values was 0.63 eV off, against 1.03 eV for predicting no change, but among the metal oxides alone it was hardly better than predicting no change. Barriers for electrons failed the same check (1.6 eV off, no better than no change), and oxynitrides, the interface's own dipole and the other properties are unchecked.", "properties": {"barrier for holes": {"bar": "missed, with an error in a change of 0.63 eV, where 0.5 was allowed and predicting no change gives 1.03", "least_change_taken_as_resolved": "0.65 eV"}}, "failed": {"barrier for electrons": "an error in a change of 1.63 eV, against a bar of 0.50 and 1.60 for predicting no change"}}, "known_limit": "Against 12 measured cases on GaN and SiC, ten of this method's conduction edges were within about 0.8 eV, as often high as low. MgO's was about 3 eV too low, and that of an oxide of Al and Ti 1.5 eV too high. So a change in the barrier for electrons between insulators was no better than predicting none.", "caveats": ["By our own rule, a cell is partly crystallised if its cations' strongest Bragg peak is over half a perfect crystal's. Glassy ones have 0.15 to 0.4 of it, and some lie between.", "The hybrid's gaps of these glasses can miss those of real films by about 2 eV either way. Silica's is 9.9 eV against a measured 8.9 (Afanas'ev and Stesmans, 2000), and MgO's barriers on GaN are 2.3 eV for holes and 0.1 for electrons, against a measured 1.2 and 2.8 (Supardan and colleagues, 2019)."], "quench_ps": 13.8, "partly_crystallised": false, "strongest_bragg_peak_of_the_cations": 0.259, "barriers_ev": {"electrons": -0.241, "holes": 1.168}, "r2scan_gap_at_one_k_point_ev": 2.495, "largest_force_left_ev_angstrom": 0.106, "structure_from_learned_potential": {"lattice_angstrom": [[9.228, 5.328, 0.0], [-9.228, 5.328, 0.0], [0.0, 0.0, 44.197]], "sites_fractional": [["Si", 0.9982, 0.502, 0.621], ["Si", 0.1678, 0.8333, 0.6195], ["Si", 0.0022, 0.9984, 0.6227], ["Si", 0.1656, 0.3332, 0.6208], ["Si", 0.335, 0.669, 0.6187], ["Si", 0.3354, 0.1682, 0.6213], ["Si", 0.4997, 0.4974, 0.6194], ["Si", 0.6653, 0.8309, 0.6224], ["Si", 0.5014, 0.0059, 0.6217], ["Si", 0.6685, 0.3374, 0.6158], ["Si", 0.8346, 0.6679, 0.6189], ["Si", 0.8317, 0.1641, 0.6209], ["C", 0.166, 0.6654, 0.6061], ["C", 0.3337, 0.0004, 0.606], ["C", 0.1666, 0.1665, 0.607], ["C", 0.3329, 0.5, 0.606], ["C", 0.5023, 0.8369, 0.6069], ["C", 0.4985, 0.333, 0.6045], ["C", 0.6663, 0.6669, 0.6063], ["C", 0.8335, 0.9976, 0.6075], ["C", 0.6689, 0.168, 0.6053], ["C", 0.8373, 0.504, 0.6045], ["C", 0.0016, 0.8345, 0.606], ["C", 0.9979, 0.334, 0.6072], ["Si", 0.1662, 0.6663, 0.5631], ["Si", 0.3335, 0.0002, 0.5635], ["Si", 0.1664, 0.1662, 0.5639], ["Si", 0.3331, 0.4996, 0.5631], ["Si", 0.5009, 0.8345, 0.5637], ["Si", 0.4988, 0.3329, 0.5625], ["Si", 0.6665, 0.6672, 0.5633], ["Si", 0.8333, 0.9993, 0.564], ["Si", 0.667, 0.166, 0.5629], ["Si", 0.8347, 0.501, 0.5624], ["Si", 0.0005, 0.8343, 0.5632], ["Si", 0.9992, 0.3333, 0.5637], ["C", 0.1667, 0.5, 0.549], ["C", 0.3333, 0.8333, 0.549], ["C", 0.1667, 1.0, 0.549], ["C", 0.3333, 0.3333, 0.549], ["C", 0.5, 0.6667, 0.549], ["C", 0.5, 0.1667, 0.549], ["C", 0.6667, 0.5, 0.549], ["C", 0.8333, 0.8333, 0.549], ["C", 0.6667, 1.0, 0.549], ["C", 0.8333, 0.3333, 0.549], ["C", 0.0, 0.6667, 0.549], ["C", 0.0, 0.1667, 0.549], ["Si", 0.1667, 0.5, 0.5061], ["Si", 0.3333, 0.8333, 0.5061], ["Si", 0.1667, 1.0, 0.5061], ["Si", 0.3333, 0.3333, 0.5061], ["Si", 0.5, 0.6667, 0.5061], ["Si", 0.5, 0.1667, 0.5061], ["Si", 0.6667, 0.5, 0.5061], ["Si", 0.8333, 0.8333, 0.5061], ["Si", 0.6667, 1.0, 0.5061], ["Si", 0.8333, 0.3333, 0.5061], ["Si", 0.0, 0.6667, 0.5061], ["Si", 0.0, 0.1667, 0.5061], ["C", 0.1667, 0.6667, 0.4918], ["C", 0.3333, 0.0, 0.4918], ["C", 0.1667, 0.1667, 0.4918], ["C", 0.3333, 0.5, 0.4918], ["C", 0.5, 0.8333, 0.4918], ["C", 0.5, 0.3333, 0.4918], ["C", 0.6667, 0.6667, 0.4918], ["C", 0.8333, 0.0, 0.4918], ["C", 0.6667, 0.1667, 0.4918], ["C", 0.8333, 0.5, 0.4918], ["C", 0.0, 0.8333, 0.4918], ["C", 0.0, 0.3333, 0.4918], ["Si", 0.1667, 0.6667, 0.4491], ["Si", 0.3333, 0.0, 0.4491], ["Si", 0.1667, 0.1667, 0.4491], ["Si", 0.3333, 0.5, 0.4491], ["Si", 0.5, 0.8333, 0.4491], ["Si", 0.5, 0.3333, 0.4491], ["Si", 0.6667, 0.6667, 0.4491], ["Si", 0.8333, 0.0, 0.4491], ["Si", 0.6667, 0.1667, 0.4491], ["Si", 0.8333, 0.5, 0.4491], ["Si", 0.0, 0.8333, 0.4491], ["Si", 0.0, 0.3333, 0.4491], ["C", 1.0, 0.5, 0.435], ["C", 0.1667, 0.8333, 0.435], ["C", 0.0, 0.0, 0.435], ["C", 0.1667, 0.3333, 0.435], ["C", 0.3333, 0.6667, 0.435], ["C", 0.3333, 0.1667, 0.435], ["C", 0.5, 0.5, 0.435], ["C", 0.6667, 0.8333, 0.435], ["C", 0.5, 1.0, 0.435], ["C", 0.6667, 0.3333, 0.435], ["C", 0.8333, 0.6667, 0.435], ["C", 0.8333, 0.1667, 0.435], ["Si", 1.0, 0.5, 0.3922], ["Si", 0.1667, 0.8333, 0.3922], ["Si", 0.0, 0.0, 0.3922], ["Si", 0.1667, 0.3333, 0.3922], ["Si", 0.3333, 0.6667, 0.3922], ["Si", 0.3333, 0.1667, 0.3922], ["Si", 0.5, 0.5, 0.3922], ["Si", 0.6667, 0.8333, 0.3922], ["Si", 0.5, 1.0, 0.3922], ["Si", 0.6667, 0.3333, 0.3922], ["Si", 0.8333, 0.6667, 0.3922], ["Si", 0.8333, 0.1667, 0.3922], ["C", 0.1667, 0.6667, 0.3779], ["C", 0.3333, 0.0, 0.3779], ["C", 0.1667, 0.1667, 0.3779], ["C", 0.3333, 0.5, 0.3779], ["C", 0.5, 0.8333, 0.3779], ["C", 0.5, 0.3333, 0.3779], ["C", 0.6667, 0.6667, 0.3779], ["C", 0.8333, 0.0, 0.3779], ["C", 0.6667, 0.1667, 0.3779], ["C", 0.8333, 0.5, 0.3779], ["C", 0.0, 0.8333, 0.3779], ["C", 0.0, 0.3333, 0.3779], ["H", 0.1667, 0.6667, 0.3537], ["H", 0.3333, 0.0, 0.3537], ["H", 0.1667, 0.1667, 0.3537], ["H", 0.3333, 0.5, 0.3537], ["H", 0.5, 0.8333, 0.3537], ["H", 0.5, 0.3333, 0.3537], ["H", 0.6667, 0.6667, 0.3537], ["H", 0.8333, 0.0, 0.3537], ["H", 0.6667, 0.1667, 0.3537], ["H", 0.8333, 0.5, 0.3537], ["H", 0.0, 0.8333, 0.3537], ["H", 0.0, 0.3333, 0.3537], ["Si", 1.0, 0.5032, 0.9982], ["Si", 0.1654, 0.8362, 0.0], ["Si", 0.9976, 0.0007, 0.9991], ["Si", 0.166, 0.3344, 0.9989], ["Si", 0.3318, 0.6659, 0.9977], ["Si", 0.3355, 0.1687, 0.0015], ["Si", 0.5054, 0.5008, 0.002], ["Si", 0.6659, 0.8334, 0.999], ["Si", 0.4977, 0.0004, 0.997], ["Si", 0.666, 0.3341, 0.998], ["Si", 0.8297, 0.6652, 0.0028], ["Si", 0.8341, 0.1716, 0.0003], ["C", 0.1666, 0.6688, 0.0128], ["C", 0.3327, 0.9997, 0.0139], ["C", 0.1657, 0.1679, 0.0135], ["C", 0.3341, 0.5003, 0.0129], ["C", 0.4984, 0.8336, 0.0121], ["C", 0.5019, 0.3333, 0.0151], ["C", 0.6667, 0.6699, 0.0156], ["C", 0.8318, 0.0012, 0.0137], ["C", 0.6638, 0.1669, 0.0133], ["C", 0.8325, 0.4988, 0.0139], ["C", 0.9987, 0.8342, 0.0143], ["C", 0.0027, 0.3386, 0.0138], ["Si", 0.1667, 0.6669, 0.0563], ["Si", 0.3337, 0.9997, 0.0568], ["Si", 0.1661, 0.1671, 0.0567], ["Si", 0.333, 0.5, 0.0565], ["Si", 0.4997, 0.8337, 0.0559], ["Si", 0.5008, 0.3331, 0.0574], ["Si", 0.6666, 0.6676, 0.0577], ["Si", 0.8328, 1.0, 0.0566], ["Si", 0.6656, 0.1665, 0.0562], ["Si", 0.8331, 0.4989, 0.0568], ["Si", 0.0001, 0.8339, 0.0571], ["Si", 0.0007, 0.3347, 0.0566], ["C", 0.1667, 0.5, 0.0711], ["C", 0.3333, 0.8333, 0.0711], ["C", 0.1667, 1.0, 0.0711], ["C", 0.3333, 0.3333, 0.0711], ["C", 0.5, 0.6667, 0.0711], ["C", 0.5, 0.1667, 0.0711], ["C", 0.6667, 0.5, 0.0711], ["C", 0.8333, 0.8333, 0.0711], ["C", 0.6667, 1.0, 0.0711], ["C", 0.8333, 0.3333, 0.0711], ["C", 0.0, 0.6667, 0.0711], ["C", 0.0, 0.1667, 0.0711], ["Si", 0.1667, 0.5, 0.1139], ["Si", 0.3333, 0.8333, 0.1139], ["Si", 0.1667, 1.0, 0.1139], ["Si", 0.3333, 0.3333, 0.1139], ["Si", 0.5, 0.6667, 0.1139], ["Si", 0.5, 0.1667, 0.1139], ["Si", 0.6667, 0.5, 0.1139], ["Si", 0.8333, 0.8333, 0.1139], ["Si", 0.6667, 1.0, 0.1139], ["Si", 0.8333, 0.3333, 0.1139], ["Si", 0.0, 0.6667, 0.1139], ["Si", 0.0, 0.1667, 0.1139], ["C", 0.1667, 0.6667, 0.1282], ["C", 0.3333, 0.0, 0.1282], ["C", 0.1667, 0.1667, 0.1282], ["C", 0.3333, 0.5, 0.1282], ["C", 0.5, 0.8333, 0.1282], ["C", 0.5, 0.3333, 0.1282], ["C", 0.6667, 0.6667, 0.1282], ["C", 0.8333, 0.0, 0.1282], ["C", 0.6667, 0.1667, 0.1282], ["C", 0.8333, 0.5, 0.1282], ["C", 0.0, 0.8333, 0.1282], ["C", 0.0, 0.3333, 0.1282], ["Si", 0.1667, 0.6667, 0.1709], ["Si", 0.3333, 0.0, 0.1709], ["Si", 0.1667, 0.1667, 0.1709], ["Si", 0.3333, 0.5, 0.1709], ["Si", 0.5, 0.8333, 0.1709], ["Si", 0.5, 0.3333, 0.1709], ["Si", 0.6667, 0.6667, 0.1709], ["Si", 0.8333, 0.0, 0.1709], ["Si", 0.6667, 0.1667, 0.1709], ["Si", 0.8333, 0.5, 0.1709], ["Si", 0.0, 0.8333, 0.1709], ["Si", 0.0, 0.3333, 0.1709], ["C", 1.0, 0.5, 0.185], ["C", 0.1667, 0.8333, 0.185], ["C", 0.0, 0.0, 0.185], ["C", 0.1667, 0.3333, 0.185], ["C", 0.3333, 0.6667, 0.185], ["C", 0.3333, 0.1667, 0.185], ["C", 0.5, 0.5, 0.185], ["C", 0.6667, 0.8333, 0.185], ["C", 0.5, 1.0, 0.185], ["C", 0.6667, 0.3333, 0.185], ["C", 0.8333, 0.6667, 0.185], ["C", 0.8333, 0.1667, 0.185], ["Si", 1.0, 0.5, 0.2279], ["Si", 0.1667, 0.8333, 0.2279], ["Si", 0.0, 0.0, 0.2279], ["Si", 0.1667, 0.3333, 0.2279], ["Si", 0.3333, 0.6667, 0.2279], ["Si", 0.3333, 0.1667, 0.2279], ["Si", 0.5, 0.5, 0.2279], ["Si", 0.6667, 0.8333, 0.2279], ["Si", 0.5, 1.0, 0.2279], ["Si", 0.6667, 0.3333, 0.2279], ["Si", 0.8333, 0.6667, 0.2279], ["Si", 0.8333, 0.1667, 0.2279], ["C", 0.1667, 0.6667, 0.2421], ["C", 0.3333, 0.0, 0.2421], ["C", 0.1667, 0.1667, 0.2421], ["C", 0.3333, 0.5, 0.2421], ["C", 0.5, 0.8333, 0.2421], ["C", 0.5, 0.3333, 0.2421], ["C", 0.6667, 0.6667, 0.2421], ["C", 0.8333, 0.0, 0.2421], ["C", 0.6667, 0.1667, 0.2421], ["C", 0.8333, 0.5, 0.2421], ["C", 0.0, 0.8333, 0.2421], ["C", 0.0, 0.3333, 0.2421], ["H", 0.1667, 0.6667, 0.2664], ["H", 0.3333, 0.0, 0.2664], ["H", 0.1667, 0.1667, 0.2664], ["H", 0.3333, 0.5, 0.2664], ["H", 0.5, 0.8333, 0.2664], ["H", 0.5, 0.3333, 0.2664], ["H", 0.6667, 0.6667, 0.2664], ["H", 0.8333, 0.0, 0.2664], ["H", 0.6667, 0.1667, 0.2664], ["H", 0.8333, 0.5, 0.2664], ["H", 0.0, 0.8333, 0.2664], ["H", 0.0, 0.3333, 0.2664], ["Zr", 0.3244, 0.0047, 0.9317], ["Zr", 0.5954, 0.3191, 0.8639], ["O", 0.6743, 0.3566, 0.6522], ["O", 0.2947, 0.6634, 0.8245], ["Zr", 0.6731, 0.1524, 0.9345], ["O", 0.4953, 0.4974, 0.6565], ["O", 0.3939, 0.124, 0.7182], ["O", 0.1605, 0.1563, 0.7127], ["Zr", 0.8377, 0.5015, 0.9324], ["Zr", 0.6855, 0.8976, 0.7535], ["Zr", 0.8179, 0.7031, 0.8668], ["O", 0.2958, 0.9014, 0.8244], ["Zr", 0.0269, 0.0273, 0.7511], ["Ga", 0.1851, 0.4898, 0.8464], ["Ga", 0.0922, 0.4607, 0.7366], ["N", 0.9928, 0.9955, 0.96], ["N", 0.5051, 0.2547, 0.8167], ["O", 0.8226, 0.3525, 0.9021], ["Zr", 0.8399, 0.8171, 0.69], ["O", 0.6942, 0.2098, 0.8468], ["O", 0.8631, 0.9935, 0.7153], ["O", 0.6615, 0.8114, 0.9618], ["N", 0.6452, 0.7322, 0.883], ["N", 0.4266, 0.5059, 0.9197], ["Ga", 0.8265, 0.9776, 0.8145], ["O", 0.2632, 0.1575, 0.9124], ["N", 0.4136, 0.3752, 0.8612], ["N", 0.2882, 0.5983, 0.8811], ["O", 0.6513, 0.4757, 0.9045], ["N", 0.4876, 0.0017, 0.9576], ["O", 0.8257, 0.6643, 0.965], ["O", 0.183, 0.1, 0.8432], ["Zr", 0.3185, 0.8011, 0.864], ["O", 0.9922, 0.5163, 0.6596], ["O", 0.0338, 0.7349, 0.8525], ["O", 0.2051, 0.5305, 0.771], ["N", 0.5172, 0.0288, 0.66], ["N", 0.6298, 0.0194, 0.7217], ["O", 0.8367, 0.0536, 0.8511], ["Ga", 0.6545, 0.4507, 0.7323], ["O", 0.4676, 0.4844, 0.7915], ["Zr", 0.9338, 0.696, 0.754], ["Ga", 0.4443, 0.9876, 0.7326], ["Ga", 0.4517, 0.5593, 0.8778], ["N", 0.7484, 0.5184, 0.7687], ["N", 0.8426, 0.1845, 0.9622], ["O", 0.0442, 0.6605, 0.7931], ["Zr", 0.5798, 0.1073, 0.8058], ["N", 0.7832, 0.076, 0.9069], ["O", 0.9906, 0.4375, 0.8446], ["Zr", 0.2418, 0.5024, 0.927], ["Zr", 0.6527, 0.669, 0.932], ["O", 0.1578, 0.8487, 0.9618], ["N", 0.6876, 0.3257, 0.7074], ["Ga", 0.6836, 0.926, 0.8792], ["O", 0.825, 0.8166, 0.7584], ["O", 0.0368, 0.6009, 0.726], ["O", 0.6505, 0.9416, 0.7989], ["Ga", 0.3337, 0.2425, 0.7346], ["Zr", 0.4635, 0.6198, 0.6848], ["Ga", 0.6322, 0.4518, 0.8021], ["Zr", 0.0093, 0.1893, 0.6877], ["O", 0.5136, 0.1807, 0.9062], ["O", 0.2862, 0.8567, 0.7098], ["N", 0.3469, 0.1665, 0.6596], ["O", 0.027, 0.8686, 0.7178], ["N", 0.2771, 0.5562, 0.712], ["O", 0.835, 0.6627, 0.6561], ["Zr", 0.3219, 0.2921, 0.8149], ["O", 0.7961, 0.6166, 0.7101], ["O", 0.5229, 0.9222, 0.8639], ["N", 0.0057, 0.9872, 0.6621], ["N", 0.0875, 0.2902, 0.8954], ["N", 0.6562, 0.8206, 0.6628], ["O", 0.3494, 0.1753, 0.9646], ["Zr", 0.2032, 0.9972, 0.6858], ["O", 0.7026, 0.2113, 0.7728], ["O", 0.334, 0.6706, 0.6565], ["O", 0.5882, 0.7126, 0.7225], ["O", 0.1716, 0.3367, 0.8275], ["Ga", 0.6462, 0.9866, 0.679], ["N", 0.6696, 0.3422, 0.958], ["Zr", 0.8896, 0.2455, 0.8721], ["O", 0.4084, 0.9694, 0.7733], ["Ga", 0.8149, 0.4899, 0.6795], ["O", 0.1579, 0.3319, 0.9607], ["N", 0.7484, 0.5166, 0.8396], ["O", 0.4584, 0.7616, 0.7648], ["Ga", 0.5308, 0.2023, 0.6772], ["O", 0.2508, 0.8623, 0.8996], ["Ga", 0.9403, 0.5618, 0.8282], ["Zr", 0.2757, 0.7519, 0.788], ["O", 0.2365, 0.2041, 0.7705], ["O", 0.8834, 0.8479, 0.8298], ["Ga", 0.9851, 0.8332, 0.9444], ["O", 0.5351, 0.5009, 0.9658], ["N", 0.8866, 0.7205, 0.9112], ["O", 0.0862, 0.9063, 0.7776], ["O", 0.1659, 0.8225, 0.6571], ["Ga", 0.7617, 0.2265, 0.7321], ["Zr", 0.9749, 0.1498, 0.9353], ["Zr", 0.1054, 0.9073, 0.8235], ["O", 0.9966, 0.5145, 0.9606], ["Ga", 0.2217, 0.2341, 0.8784], ["O", 0.4667, 0.431, 0.7266], ["Zr", 0.4672, 0.333, 0.9318], ["Zr", 0.4013, 0.5625, 0.7546], ["N", 0.9567, 0.2828, 0.723], ["Zr", 0.1837, 0.6679, 0.6894], ["O", 0.912, 0.0734, 0.7791], ["O", 0.8313, 0.1506, 0.659], ["O", 0.3157, 0.6474, 0.9608], ["O", 0.1515, 0.3304, 0.6576]]}, "structure_after_r2scan": {"lattice_angstrom": [[9.228, 5.328, 0.0], [-9.228, 5.328, 0.0], [0.0, 0.0, 44.197]], "sites_fractional": [["Si", 0.9971, 0.5004, 0.6209], ["Si", 0.1668, 0.8316, 0.6195], ["Si", 0.0016, 0.9968, 0.6227], ["Si", 0.1651, 0.332, 0.6208], ["Si", 0.3343, 0.6678, 0.6189], ["Si", 0.3349, 0.1669, 0.6213], ["Si", 0.4996, 0.4964, 0.6194], ["Si", 0.6647, 0.8295, 0.6224], ["Si", 0.5007, 0.0043, 0.6217], ["Si", 0.6679, 0.3363, 0.6159], ["Si", 0.8336, 0.6662, 0.6188], ["Si", 0.8316, 0.1631, 0.6209], ["C", 0.1655, 0.6642, 0.6062], ["C", 0.3329, 0.9991, 0.6061], ["C", 0.1662, 0.1658, 0.6071], ["C", 0.3325, 0.499, 0.6062], ["C", 0.5014, 0.8354, 0.6069], ["C", 0.4982, 0.3319, 0.6046], ["C", 0.6659, 0.6658, 0.6062], ["C", 0.8331, 0.9968, 0.6075], ["C", 0.6684, 0.1671, 0.6055], ["C", 0.8362, 0.5025, 0.6046], ["C", 0.0009, 0.8329, 0.606], ["C", 0.9977, 0.333, 0.6073], ["Si", 0.1661, 0.666, 0.5631], ["Si", 0.3334, 0.9999, 0.5635], ["Si", 0.1664, 0.166, 0.5639], ["Si", 0.333, 0.4994, 0.5632], ["Si", 0.5008, 0.8343, 0.5637], ["Si", 0.4986, 0.3327, 0.5626], ["Si", 0.6665, 0.667, 0.5633], ["Si", 0.8332, 0.999, 0.564], ["Si", 0.667, 0.166, 0.563], ["Si", 0.8346, 0.5008, 0.5624], ["Si", 0.0004, 0.834, 0.5632], ["Si", 0.9991, 0.3331, 0.5637], ["C", 0.1667, 0.5, 0.549], ["C", 0.3333, 0.8333, 0.549], ["C", 0.1667, 1.0, 0.549], ["C", 0.3333, 0.3333, 0.549], ["C", 0.5, 0.6667, 0.549], ["C", 0.5, 0.1667, 0.549], ["C", 0.6667, 0.5, 0.549], ["C", 0.8333, 0.8333, 0.549], ["C", 0.6667, 1.0, 0.549], ["C", 0.8333, 0.3333, 0.549], ["C", 0.0, 0.6667, 0.549], ["C", 0.0, 0.1667, 0.549], ["Si", 0.1667, 0.5, 0.5061], ["Si", 0.3333, 0.8333, 0.5061], ["Si", 0.1667, 1.0, 0.5061], ["Si", 0.3333, 0.3333, 0.5061], ["Si", 0.5, 0.6667, 0.5061], ["Si", 0.5, 0.1667, 0.5061], ["Si", 0.6667, 0.5, 0.5061], ["Si", 0.8333, 0.8333, 0.5061], ["Si", 0.6667, 1.0, 0.5061], ["Si", 0.8333, 0.3333, 0.5061], ["Si", 0.0, 0.6667, 0.5061], ["Si", 0.0, 0.1667, 0.5061], ["C", 0.1667, 0.6667, 0.4918], ["C", 0.3333, 0.0, 0.4918], ["C", 0.1667, 0.1667, 0.4918], ["C", 0.3333, 0.5, 0.4918], ["C", 0.5, 0.8333, 0.4918], ["C", 0.5, 0.3333, 0.4918], ["C", 0.6667, 0.6667, 0.4918], ["C", 0.8333, 0.0, 0.4918], ["C", 0.6667, 0.1667, 0.4918], ["C", 0.8333, 0.5, 0.4918], ["C", 0.0, 0.8333, 0.4918], ["C", 0.0, 0.3333, 0.4918], ["Si", 0.1667, 0.6667, 0.4491], ["Si", 0.3333, 0.0, 0.4491], ["Si", 0.1667, 0.1667, 0.4491], ["Si", 0.3333, 0.5, 0.4491], ["Si", 0.5, 0.8333, 0.4491], ["Si", 0.5, 0.3333, 0.4491], ["Si", 0.6667, 0.6667, 0.4491], ["Si", 0.8333, 0.0, 0.4491], ["Si", 0.6667, 0.1667, 0.4491], ["Si", 0.8333, 0.5, 0.4491], ["Si", 0.0, 0.8333, 0.4491], ["Si", 0.0, 0.3333, 0.4491], ["C", 1.0, 0.5, 0.435], ["C", 0.1667, 0.8333, 0.435], ["C", 0.0, 0.0, 0.435], ["C", 0.1667, 0.3333, 0.435], ["C", 0.3333, 0.6667, 0.435], ["C", 0.3333, 0.1667, 0.435], ["C", 0.5, 0.5, 0.435], ["C", 0.6667, 0.8333, 0.435], ["C", 0.5, 1.0, 0.435], ["C", 0.6667, 0.3333, 0.435], ["C", 0.8333, 0.6667, 0.435], ["C", 0.8333, 0.1667, 0.435], ["Si", 1.0, 0.5, 0.3922], ["Si", 0.1667, 0.8333, 0.3922], ["Si", 0.0, 0.0, 0.3922], ["Si", 0.1667, 0.3333, 0.3922], ["Si", 0.3333, 0.6667, 0.3922], ["Si", 0.3333, 0.1667, 0.3922], ["Si", 0.5, 0.5, 0.3922], ["Si", 0.6667, 0.8333, 0.3922], ["Si", 0.5, 1.0, 0.3922], ["Si", 0.6667, 0.3333, 0.3922], ["Si", 0.8333, 0.6667, 0.3922], ["Si", 0.8333, 0.1667, 0.3922], ["C", 0.1667, 0.6667, 0.3779], ["C", 0.3333, 0.0, 0.3779], ["C", 0.1667, 0.1667, 0.3779], ["C", 0.3333, 0.5, 0.3779], ["C", 0.5, 0.8333, 0.3779], ["C", 0.5, 0.3333, 0.3779], ["C", 0.6667, 0.6667, 0.3779], ["C", 0.8333, 0.0, 0.3779], ["C", 0.6667, 0.1667, 0.3779], ["C", 0.8333, 0.5, 0.3779], ["C", 0.0, 0.8333, 0.3779], ["C", 0.0, 0.3333, 0.3779], ["H", 0.1667, 0.6667, 0.3537], ["H", 0.3333, 0.0, 0.3537], ["H", 0.1667, 0.1667, 0.3537], ["H", 0.3333, 0.5, 0.3537], ["H", 0.5, 0.8333, 0.3537], ["H", 0.5, 0.3333, 0.3537], ["H", 0.6667, 0.6667, 0.3537], ["H", 0.8333, 0.0, 0.3537], ["H", 0.6667, 0.1667, 0.3537], ["H", 0.8333, 0.5, 0.3537], ["H", 0.0, 0.8333, 0.3537], ["H", 0.0, 0.3333, 0.3537], ["Si", 0.0, 0.5024, 0.9987], ["Si", 0.1657, 0.8354, 0.0003], ["Si", 0.9978, 0.9996, 0.9993], ["Si", 0.1654, 0.3333, 0.9992], ["Si", 0.3314, 0.6646, 0.998], ["Si", 0.3356, 0.1683, 0.0016], ["Si", 0.5052, 0.4999, 0.002], ["Si", 0.6656, 0.8319, 0.9993], ["Si", 0.4975, 0.9993, 0.9973], ["Si", 0.6662, 0.3335, 0.9983], ["Si", 0.8298, 0.6644, 0.0028], ["Si", 0.8341, 0.1698, 0.0005], ["C", 0.1669, 0.6682, 0.013], ["C", 0.3327, 0.9994, 0.0141], ["C", 0.1659, 0.1671, 0.0136], ["C", 0.3342, 0.4993, 0.013], ["C", 0.4982, 0.8324, 0.0122], ["C", 0.5017, 0.3328, 0.0152], ["C", 0.6667, 0.6687, 0.0157], ["C", 0.8318, 0.9999, 0.0138], ["C", 0.6642, 0.1662, 0.0134], ["C", 0.8328, 0.4986, 0.0141], ["C", 0.9987, 0.8331, 0.0144], ["C", 0.0022, 0.3374, 0.014], ["Si", 0.1667, 0.6669, 0.0564], ["Si", 0.3336, 0.9996, 0.0568], ["Si", 0.1661, 0.1669, 0.0567], ["Si", 0.3331, 0.4997, 0.0565], ["Si", 0.4996, 0.8334, 0.056], ["Si", 0.5008, 0.333, 0.0573], ["Si", 0.6666, 0.6674, 0.0577], ["Si", 0.8327, 0.9996, 0.0566], ["Si", 0.6656, 0.1664, 0.0563], ["Si", 0.833, 0.4988, 0.0569], ["Si", 0.9999, 0.8336, 0.0571], ["Si", 0.0006, 0.3345, 0.0567], ["C", 0.1667, 0.5, 0.0711], ["C", 0.3333, 0.8333, 0.0711], ["C", 0.1667, 1.0, 0.0711], ["C", 0.3333, 0.3333, 0.0711], ["C", 0.5, 0.6667, 0.0711], ["C", 0.5, 0.1667, 0.0711], ["C", 0.6667, 0.5, 0.0711], ["C", 0.8333, 0.8333, 0.0711], ["C", 0.6667, 1.0, 0.0711], ["C", 0.8333, 0.3333, 0.0711], ["C", 0.0, 0.6667, 0.0711], ["C", 0.0, 0.1667, 0.0711], ["Si", 0.1667, 0.5, 0.1139], ["Si", 0.3333, 0.8333, 0.1139], ["Si", 0.1667, 1.0, 0.1139], ["Si", 0.3333, 0.3333, 0.1139], ["Si", 0.5, 0.6667, 0.1139], ["Si", 0.5, 0.1667, 0.1139], ["Si", 0.6667, 0.5, 0.1139], ["Si", 0.8333, 0.8333, 0.1139], ["Si", 0.6667, 1.0, 0.1139], ["Si", 0.8333, 0.3333, 0.1139], ["Si", 0.0, 0.6667, 0.1139], ["Si", 0.0, 0.1667, 0.1139], ["C", 0.1667, 0.6667, 0.1282], ["C", 0.3333, 0.0, 0.1282], ["C", 0.1667, 0.1667, 0.1282], ["C", 0.3333, 0.5, 0.1282], ["C", 0.5, 0.8333, 0.1282], ["C", 0.5, 0.3333, 0.1282], ["C", 0.6667, 0.6667, 0.1282], ["C", 0.8333, 0.0, 0.1282], ["C", 0.6667, 0.1667, 0.1282], ["C", 0.8333, 0.5, 0.1282], ["C", 0.0, 0.8333, 0.1282], ["C", 0.0, 0.3333, 0.1282], ["Si", 0.1667, 0.6667, 0.1709], ["Si", 0.3333, 0.0, 0.1709], ["Si", 0.1667, 0.1667, 0.1709], ["Si", 0.3333, 0.5, 0.1709], ["Si", 0.5, 0.8333, 0.1709], ["Si", 0.5, 0.3333, 0.1709], ["Si", 0.6667, 0.6667, 0.1709], ["Si", 0.8333, 0.0, 0.1709], ["Si", 0.6667, 0.1667, 0.1709], ["Si", 0.8333, 0.5, 0.1709], ["Si", 0.0, 0.8333, 0.1709], ["Si", 0.0, 0.3333, 0.1709], ["C", 1.0, 0.5, 0.185], ["C", 0.1667, 0.8333, 0.185], ["C", 0.0, 0.0, 0.185], ["C", 0.1667, 0.3333, 0.185], ["C", 0.3333, 0.6667, 0.185], ["C", 0.3333, 0.1667, 0.185], ["C", 0.5, 0.5, 0.185], ["C", 0.6667, 0.8333, 0.185], ["C", 0.5, 1.0, 0.185], ["C", 0.6667, 0.3333, 0.185], ["C", 0.8333, 0.6667, 0.185], ["C", 0.8333, 0.1667, 0.185], ["Si", 1.0, 0.5, 0.2279], ["Si", 0.1667, 0.8333, 0.2279], ["Si", 0.0, 0.0, 0.2279], ["Si", 0.1667, 0.3333, 0.2279], ["Si", 0.3333, 0.6667, 0.2279], ["Si", 0.3333, 0.1667, 0.2279], ["Si", 0.5, 0.5, 0.2279], ["Si", 0.6667, 0.8333, 0.2279], ["Si", 0.5, 1.0, 0.2279], ["Si", 0.6667, 0.3333, 0.2279], ["Si", 0.8333, 0.6667, 0.2279], ["Si", 0.8333, 0.1667, 0.2279], ["C", 0.1667, 0.6667, 0.2421], ["C", 0.3333, 0.0, 0.2421], ["C", 0.1667, 0.1667, 0.2421], ["C", 0.3333, 0.5, 0.2421], ["C", 0.5, 0.8333, 0.2421], ["C", 0.5, 0.3333, 0.2421], ["C", 0.6667, 0.6667, 0.2421], ["C", 0.8333, 0.0, 0.2421], ["C", 0.6667, 0.1667, 0.2421], ["C", 0.8333, 0.5, 0.2421], ["C", 0.0, 0.8333, 0.2421], ["C", 0.0, 0.3333, 0.2421], ["H", 0.1667, 0.6667, 0.2664], ["H", 0.3333, 0.0, 0.2664], ["H", 0.1667, 0.1667, 0.2664], ["H", 0.3333, 0.5, 0.2664], ["H", 0.5, 0.8333, 0.2664], ["H", 0.5, 0.3333, 0.2664], ["H", 0.6667, 0.6667, 0.2664], ["H", 0.8333, 0.0, 0.2664], ["H", 0.6667, 0.1667, 0.2664], ["H", 0.8333, 0.5, 0.2664], ["H", 0.0, 0.8333, 0.2664], ["H", 0.0, 0.3333, 0.2664], ["Zr", 0.3242, 0.0039, 0.932], ["Zr", 0.5925, 0.3131, 0.8632], ["O", 0.6721, 0.354, 0.6524], ["O", 0.2933, 0.6583, 0.8252], ["Zr", 0.6735, 0.1497, 0.9348], ["O", 0.496, 0.4954, 0.6566], ["O", 0.3914, 0.1181, 0.7188], ["O", 0.1598, 0.1536, 0.7129], ["Zr", 0.8386, 0.4982, 0.9327], ["Zr", 0.6848, 0.8924, 0.7535], ["Zr", 0.8174, 0.7001, 0.8672], ["O", 0.2981, 0.8989, 0.8242], ["Zr", 0.0248, 0.0232, 0.7508], ["Ga", 0.1833, 0.485, 0.8471], ["Ga", 0.0925, 0.4563, 0.7366], ["N", 0.9941, 0.9943, 0.9602], ["N", 0.5031, 0.2492, 0.8169], ["O", 0.8267, 0.3482, 0.9034], ["Zr", 0.8391, 0.8128, 0.6897], ["O", 0.6911, 0.2027, 0.8471], ["O", 0.8615, 0.9883, 0.7152], ["O", 0.6617, 0.8102, 0.962], ["N", 0.6436, 0.728, 0.8833], ["N", 0.4262, 0.504, 0.9201], ["Ga", 0.8268, 0.9734, 0.8147], ["O", 0.2627, 0.155, 0.9126], ["N", 0.413, 0.3711, 0.8619], ["N", 0.2849, 0.5945, 0.8817], ["O", 0.6532, 0.474, 0.9056], ["N", 0.4887, 0.0035, 0.9581], ["O", 0.8267, 0.6635, 0.9649], ["O", 0.1833, 0.0935, 0.8431], ["Zr", 0.312, 0.7959, 0.8646], ["O", 0.9901, 0.5138, 0.6596], ["O", 0.0359, 0.7315, 0.8526], ["O", 0.2061, 0.5248, 0.7711], ["N", 0.5156, 0.0247, 0.6603], ["N", 0.6289, 0.0133, 0.7217], ["O", 0.8372, 0.0479, 0.8516], ["Ga", 0.6548, 0.4464, 0.7326], ["O", 0.4668, 0.4793, 0.7922], ["Zr", 0.934, 0.692, 0.7541], ["Ga", 0.4432, 0.982, 0.7322], ["Ga", 0.4502, 0.5565, 0.8779], ["N", 0.7504, 0.5133, 0.7692], ["N", 0.8422, 0.1807, 0.9624], ["O", 0.0448, 0.6588, 0.7937], ["Zr", 0.5757, 0.0995, 0.8055], ["N", 0.7807, 0.0709, 0.9072], ["O", 0.9892, 0.4344, 0.8455], ["Zr", 0.2416, 0.5005, 0.9274], ["Zr", 0.6537, 0.6679, 0.9323], ["O", 0.1593, 0.8487, 0.9621], ["N", 0.686, 0.3207, 0.7076], ["Ga", 0.6801, 0.9212, 0.879], ["O", 0.8222, 0.81, 0.758], ["O", 0.0377, 0.597, 0.7265], ["O", 0.6508, 0.9392, 0.7995], ["Ga", 0.3324, 0.2371, 0.735], ["Zr", 0.4617, 0.6163, 0.6846], ["Ga", 0.632, 0.4465, 0.8023], ["Zr", 0.0087, 0.1861, 0.6873], ["O", 0.5143, 0.1786, 0.9064], ["O", 0.2847, 0.8516, 0.7095], ["N", 0.3456, 0.1631, 0.6599], ["O", 0.0263, 0.8647, 0.7176], ["N", 0.2764, 0.5534, 0.7121], ["O", 0.8335, 0.6606, 0.6561], ["Zr", 0.3198, 0.2874, 0.815], ["O", 0.7956, 0.6116, 0.7102], ["O", 0.5167, 0.9155, 0.8652], ["N", 0.005, 0.9853, 0.6623], ["N", 0.0864, 0.2854, 0.8959], ["N", 0.6564, 0.8185, 0.663], ["O", 0.3512, 0.1755, 0.9647], ["Zr", 0.2038, 0.994, 0.6859], ["O", 0.697, 0.2054, 0.7726], ["O", 0.3334, 0.6689, 0.6567], ["O", 0.5839, 0.7069, 0.7226], ["O", 0.169, 0.3298, 0.8288], ["Ga", 0.6468, 0.9842, 0.6788], ["N", 0.67, 0.3409, 0.9584], ["Zr", 0.8877, 0.2399, 0.8723], ["O", 0.4068, 0.96, 0.7728], ["Ga", 0.8123, 0.486, 0.6794], ["O", 0.1554, 0.3288, 0.9611], ["N", 0.7476, 0.5114, 0.8402], ["O", 0.4628, 0.7536, 0.7669], ["Ga", 0.5302, 0.1986, 0.6771], ["O", 0.2476, 0.8578, 0.9006], ["Ga", 0.9397, 0.5582, 0.8284], ["Zr", 0.2767, 0.7443, 0.7883], ["O", 0.2338, 0.1988, 0.7708], ["O", 0.8831, 0.8426, 0.8297], ["Ga", 0.9867, 0.8321, 0.9444], ["O", 0.5374, 0.4997, 0.9658], ["N", 0.8871, 0.7213, 0.9112], ["O", 0.0837, 0.902, 0.7772], ["O", 0.1644, 0.8208, 0.6571], ["Ga", 0.7607, 0.2209, 0.732], ["Zr", 0.9743, 0.1461, 0.9356], ["Zr", 0.106, 0.9021, 0.823], ["O", 0.9961, 0.5125, 0.9611], ["Ga", 0.22, 0.2301, 0.8783], ["O", 0.4665, 0.4253, 0.7274], ["Zr", 0.4676, 0.3319, 0.9318], ["Zr", 0.4019, 0.5568, 0.7547], ["N", 0.9559, 0.2776, 0.7231], ["Zr", 0.1805, 0.6629, 0.689], ["O", 0.9089, 0.0671, 0.7789], ["O", 0.8316, 0.1493, 0.6591], ["O", 0.3147, 0.6453, 0.9612], ["O", 0.1514, 0.3285, 0.6579]]}, "definitions": "The barrier for holes is the channel's valence edge less the insulator's, and that for electrons is the insulator's conduction edge less the channel's. By our own rule, the glass's valence edge passes over one filled level for every 20 anions, which in oxides usually puts it 0.2 to 0.7 eV under the highest, and with nitrogen can put it further. Its conduction edge passes over up to as many empty levels that are spread over fewer than ten atoms.", "run_times": ["r²SCAN and HSE06 on the channel's crystal (8 atoms): 8 s on 16 vCPUs (Intel Xeon).", "melt, quench and vibrations of the glass with PET-MAD, 6 runs (110 atoms): 1,210 to 2,549 s each on 4 vCPUs (AMD EPYC, Intel Xeon).", "r²SCAN relaxation of the glass in the DFT code, 6 runs (110 atoms): 257 to 848 s each on 16 vCPUs (Intel Xeon).", "levels of the glass in the DFT code, once with HSE06 and twice with dielectric-dependent PBE0, 6 runs (110 atoms): 378 to 1,066 s each on 16 vCPUs (Intel Xeon).", "melt and quench of the insulator on the channel with PET-MAD, 10 runs (281 atoms): 705 to 1,694 s each on 16 vCPUs (AMD EPYC, Intel Xeon).", "r²SCAN relaxation of the stack in the DFT code, 10 runs (377 atoms): 244 to 441 s each on 16 vCPUs (Intel Xeon)."]}